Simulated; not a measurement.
{"formula": "ZrNi2B2", "space_group": "Cmc2_1", "property": "Bader charges", "method": {"name": "r²SCAN, with Bader's analysis of the density", "program": "our DFT code", "known_error": "In our tests on over 100 crystals, our DFT code's and VASP's mean charges of an element differed by 0.01 e in the median, and by about 0.3 e at most, in perchlorates, where our DFT code's match a calculation with all the electrons."}, "notes": ["Sites are numbered by element in the order of the structure's list, and are given only where an element's atoms differ by 0.05 e or more.", "A Bader charge is not an oxidation state: in a salt it's usually smaller, and in an alloy it also counts how the atoms share the space.", "Our own script averages the atoms' charges, and gives any maximum of the density on a bond between two like atoms of a non-metal or metalloid to those atoms.", "Electrons between the atoms, as in an electride, count as an atom's unless the density has a maximum there."], "caution": "The crystal's structure or ground state is in some doubt; see the notes after the results.", "values": {"mean_charges_e": {"Zr": 1.82, "Ni": -0.24, "B": -0.66}, "charges_of_unlike_sites_e": {"B1": -0.59, "B2": -0.74}, "mean_basin_volumes_Å3": {"Zr": 11.9, "Ni": 11.0, "B": 9.1}}, "structure": {"cell": {"a": 3.346, "b": 9.758, "c": 6.38}, "sites": [["Zr", "4a", 0, 0.0826, 0], ["Ni", "4a", 0, 0.1939, 0.392], ["Ni", "4a", 0, 0.3811, 0.1466], ["B", "4a", 0, 0.2594, 0.6982], ["B", "4a", 0, 0.4257, 0.8112]], "relaxed_in": "r²SCAN", "starting_structure": "a calculated one from the Alexandria database"}, "ground_state": {"method": "r²SCAN", "program": "our DFT code", "energy_above_hull_meV_per_atom": 52, "magnetic_order": "none"}, "notes_on_the_results": {"notes": ["The remaining notes are on the crystal's structure and ground state.", "Another structure of this formula, one from Alexandria in space group I4/mmm, lies 22 meV per atom below the crystal."]}, "run_times": {"this_property": ["Our DFT code, r²SCAN single point with Bader charges (10 atoms, 864 k-points): 2.2 min on 4 vCPUs (Intel Xeon)."]}}